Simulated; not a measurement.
{"formula": "Na3PaNp2Se6", "space_group": "C2/m", "property": "magnetic ground state among collinear orders", "method": {"name": "r²SCAN+rVV10", "program": "dft", "known_error": "On compounds of Ce, Yb and the actinides in our tests, it told rightly whether a magnet has a net moment or is an antiferromagnet in 29 of 41, and gave moments to 30 of 43 that have no magnetic order."}, "notes": ["The moments are spins alone, and a site's is that within a sphere whose radius is about 0.4 of its atom's shortest bond.", "A label such as Se1 counts that element's sites, in the structure's order.", "The values with spin–orbit coupling rest on a further run, with no atom moved and the spins started along c. All the others leave it out. A small change in an actinide's spin doesn't show that the coupling matters little.", "The polarisation is averaged over about 0.1 eV.", "Few compounds of Pa have been made, so a missing competing phase is likelier than usual.", "A partly filled 5f shell has several states in r²SCAN, and a calculation can end in one that is up to 0.1 eV per atom above the lowest, with another gap and another ranking of the magnetic orders.", "The moments on protactinium and neptunium are the spins alone, without the orbital moment, which opposes the spin and is usually as large or larger. The real moments on protactinium and neptunium, and their order, may be quite different, or they may vanish.", "The fillings of the 5f orbitals in these states weren't compared, so some of the difference between them may not be a coupling of the spins.", "r²SCAN+rVV10 can give a metal moments that are too large, or that the real one lacks, and can choose the wrong order."], "caution": "Some of these results are doubtful; see the notes after them.", "values": {"magnetic_order": "ferromagnetic", "kind_of_order_is_decided_in_this_method": true, "net_moment_μB_per_formula_unit": 10.0, "magnetisation_T": 0.37, "site_moments_μB": {"Pa": 1.25, "Np": 3.81, "Se1": -0.04, "Se2": -0.04}, "spin_polarisation_at_fermi_level_percent": 100, "whole_band_gap_of_the_insulating_spin_eV": 2.9, "with_spin_orbit": {"sizes_of_spin_moments_μB": {"Pa": 1.15, "Np": 3.63}, "net_spin_moment_μB_per_formula_unit": 9.67}, "without_it_on_the_same_k_points": {"sizes_of_spin_moments_μB": {"Pa": 1.25, "Np": 3.81}, "net_spin_moment_μB_per_formula_unit": 10.0}, "list_of_orders": [{"order": "parallel spins", "energy_meV_per_magnetic_atom": 0}, {"order": "spins opposed in none of the Np–Np pairs at 4.09 Å, half of the Np–Pa pairs at 4.15 Å and all of the Pa–Pa pairs at 7.33 Å", "energy_meV_per_magnetic_atom": 31}, {"order": "spins opposed in none of the Np–Np pairs at 4.09 Å, half of the Np–Pa pairs at 4.15 Å and none of the Pa–Pa pairs at 7.33 Å", "energy_meV_per_magnetic_atom": 31}, {"order": "spins opposed in all of the Np–Np pairs at 4.09 Å, half of the Np–Pa pairs at 4.15 Å and all of the Pa–Pa pairs at 7.33 Å", "energy_meV_per_magnetic_atom": 36}]}, "structure": {"cell": {"a": 7.245, "b": 12.57, "c": 7.326, "beta": 109.19}, "sites": [["Na", "2a", 0, 0, 0], ["Na", "4g", 0, 0.3318, 0], ["Pa", "2d", 0, 0.5, 0.5], ["Np", "4h", 0, 0.1652, 0.5], ["Se", "4i", 0.2542, 0, 0.7418], ["Se", "8j", 0.2439, 0.335, 0.7407]], "relaxed_in": "r²SCAN+rVV10", "starting_structure": "a calculated one from the Alexandria database"}, "ground_state": {"method": "r²SCAN+rVV10", "program": "dft", "energy_above_hull_meV_per_atom": 17}, "notes_on_the_results": {"notes": ["By their coarse meshes of k-points, the list's energies can be several meV off.", "This is the lowest state found from 20 collinear starts. The list's distances and energies, per Pa or Np atom, are from rougher runs with fewer k-points, on the structure relaxed from parallel spins. With the two compared states relaxed and with the full k-points, the best other state lies 26 meV per Pa or Np atom higher. The list leaves out further states, from +36 up.", "It is a half-metal, with its gap in the minority spin. r²SCAN puts the filled 5f levels of protactinium and neptunium too high and the empty ones too low, which can close a gap, and then makes its magnetic order and spin polarisation unreliable."]}}